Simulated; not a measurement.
{"formula": "MgPdF6", "space_group": "R-3", "property": "Seebeck coefficient against doping and temperature", "of": {"carriers": "holes"}, "method": {"name": "Boltzmann equation at a constant relaxation time, on HSE06's bands with spin–orbit coupling, as our own script fitted them to its levels and r²SCAN's", "program": "The DFT code and BoltzTraP2 26.3.1"}, "notes": ["BoltzTraP2 interpolated the bands from 98 k-points that symmetry leaves distinct, and misses further points near the edges by about 1 meV.", "Each mass is that of one parabolic band with as many holes and the same conductivity or Seebeck coefficient.", "The values without an axis are for grains of all orientations side by side.", "While one sign of carrier conducts, the coefficient depends on how the relaxation time changes with energy, and not on its length. The second set of values has scattering in proportion to the density of states, which in doped crystals missed measurements by more, nearly always falling short, and sometimes had the wrong sign.", "Doping only moves the Fermi level in the static crystal's bands, which is crude at 10²¹ per cm³. Phonon drag and polarons are left out, and whether the crystal can be so doped or so heated isn't calculated.", "The remaining notes are on the crystal's structure and ground state.", "In our tests on compounds of Rh, Ir, Pd, Pt or Au with oxygen or a halogen, the gap in r²SCAN was typically 30 to 50% narrower than HSE06's, which may itself be too wide."], "caution": "Some of these results are doubtful; see the notes after them.", "structure": {"cell": {"a": 4.953, "c": 13.546}, "sites": [["Mg", "3a", 0, 0, 0], ["Pd", "3b", 0, 0, 0.5], ["F", "18f", 0.009, 0.3634, 0.2488]], "relaxed_in": "r²SCAN", "starting_structure": "a measured one from the Crystallography Open Database"}, "values": {"net_doping_per_cm3": [1e+18, 1e+19, 1e+20, 1e+21], "seebeck_coefficient_microvolt_per_K": {"300 K": [779, 580, 383, 190], "600 K": [840, 641, 443, 245], "900 K": [872, 673, 475, 276]}, "seebeck_coefficient_with_scattering_by_density_of_states_microvolt_per_K": {"300 K": [725, 527, 330, 142], "600 K": [813, 615, 417, 223], "900 K": [858, 660, 462, 265]}, "seebeck_coefficient_by_axis_microvolt_per_K": {"a": {"300 K": [780, 582, 384, 192], "600 K": [840, 641, 443, 245], "900 K": [869, 671, 472, 274]}, "c": {"300 K": [776, 578, 380, 187], "600 K": [840, 641, 443, 245], "900 K": [875, 677, 478, 280]}}, "conductivity_over_relaxation_time_1e18_per_ohm_m_s": {"300 K": [0.0056, 0.056, 0.55, 5.1], "600 K": [0.0037, 0.037, 0.37, 3.5], "900 K": [0.0028, 0.028, 0.28, 2.7]}, "conductivity_over_relaxation_time_by_axis_1e18_per_ohm_m_s": {"a": {"300 K": [0.005, 0.05, 0.5, 4.7], "600 K": [0.0034, 0.034, 0.34, 3.2], "900 K": [0.0026, 0.026, 0.26, 2.5]}, "c": {"300 K": [0.0066, 0.066, 0.65, 6.1], "600 K": [0.0044, 0.044, 0.43, 4.1], "900 K": [0.0033, 0.033, 0.33, 3.2]}}, "fermi_level_below_the_valence_band_top_eV": {"300 K": [-0.18, -0.12, -0.06, 0.01], "600 K": [-0.41, -0.29, -0.17, -0.05], "900 K": [-0.66, -0.48, -0.3, -0.12]}, "conductivity_mass_in_electron_masses": {"300 K": [5.1, 5.1, 5.1, 5.5], "600 K": [7.5, 7.5, 7.6, 8.0], "900 K": [10, 10, 10, 10]}, "seebeck_mass_in_electron_masses": {"300 K": [9.1, 9.1, 9.1, 8.8], "600 K": [7.3, 7.3, 7.3, 7.0], "900 K": [6.2, 6.2, 6.2, 6.0]}, "highest_power_factor_over_relaxation_time_1e10_W_per_m_K2_s": {"300 K": 19, "600 K": 21, "900 K": 21}, "doping_at_that_power_factor_per_cm3": {"300 K": 1e+21, "600 K": 1e+21, "900 K": 1e+21}, "seebeck_coefficient_at_that_power_factor_microvolt_per_K": {"300 K": 190, "600 K": 245, "900 K": 276}, "gap_of_these_bands_eV": 4.22}, "ground_state": {"method": "r²SCAN", "program": "dft", "energy_above_hull_meV_per_atom": 0, "magnetic_order": "none"}, "notes_on_the_results": {"notes": ["The holes are so heavy that they may hop rather than move in bands, which the calculation assumes.", "The bands are r²SCAN's, corrected by a fit to HSE06's own levels at 54 k-points. Near the edges the fit misses a point that is left out of it by about 1 meV, on average.", "The bands have a gap of 4.22 eV, against a gap of 2.45 eV in r²SCAN with spin–orbit coupling.", "Within 0.3 eV of their top, the valence bands have maxima at the zone-boundary point k = (0, 0.5, 1) (3 valleys) and at a point near k = (0.41, −0.04, 1.29) (6 valleys, 0.23 eV lower). Here k is in the reciprocal axes of the conventional cell. Valleys with a barrier of under 15 meV between them count as one.", "The highest power factor is sought among the dopings of 10¹⁷ to 10²¹ per cm³ that give the coefficient the carriers' own sign, and leave the Fermi level within 0.5 eV of the gap. At 300, 600 and 900 K it is still rising at one of those limits."], "on_the_method": {"known_error": "In our only tests with gaps over 1 eV in r²SCAN, on three oxides and TiCoSb, whose gaps reach 2.2 eV, it fell short of all 14 measured coefficients, typically by a third."}}, "run_times": {"this_property": ["r²SCAN+SOC single point with band energies, 2 runs (8 atoms, 100 k-points): 7 s (bands at 33 k-points) and 9 s (bands at 74 k-points) on 16 vCPUs (AMD EPYC).", "r²SCAN+SOC single point with band energies, 2 runs (8 atoms, 100 k-points): 11 s (bands at 15 k-points) and 12 s (bands at 14 k-points) on 4 vCPUs (AMD EPYC).", "Gaussian-process model of a hybrid's correction to the bands, 3 runs: 1 to 2 s each on 4 vCPUs (Intel Xeon), summing to 4 s.", "HSE06+SOC single point with band energies, 2 runs (8 atoms, 4×4×4 k-mesh, light settings): 42 s (bands at 18 k-points) and 56 s (bands at 22 k-points) on 16 vCPUs (AMD EPYC).", "BoltzTraP2, band interpolation and Boltzmann transport (8 atoms, 5 bands, 98 irreducible k-points): 10 s on 4 vCPUs (Intel Xeon).", "BoltzTraP2, band interpolation and search for valleys (8 atoms, 5 bands, 98 irreducible k-points): 2 s on 4 vCPUs (Intel Xeon).", "Together these used 33 vCPU-minutes."]}}